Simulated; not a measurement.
{"material": "amorphous In₀.₈Mg₀.₂O₁.₄ on monolayer WSe₂", "family": "amorphous insulators on monolayer channels", "design": {"channel": "WSe2", "host": "In", "guest": "Mg", "share": 0.2, "nitrogen": 0}, "what": "one periodic stack of amorphous In₀.₈Mg₀.₂O₁.₄ and monolayer WSe₂, with two interfaces", "formula": "In48Mg12W12H8O88Se24", "method": "A stack is periodic, with one perfect trigonal prismatic sheet of 12 formula units between the two faces of a film of the insulator. The film was melted and quenched alone by the learned potential PET-MAD, with every mass set to 25 u, and four hydrogens on each face, which extra anions balance (two H₂O in an oxide). Restraints kept it within 21 Å, the anions apart, and each hydrogen on an anion near its face. That potential, with D3's dispersion, laid the sheet on the film and set the stack's height. Then r²SCAN+rVV10 relaxed its atoms for up to about eight steps at Γ, and r²SCAN at one other k-point lined up the sheet and the film's middle by the potentials at their atoms. The insulator's edges are medians over 6 cells of the glass alone, which PET-MAD quenched and r²SCAN relaxed. They are from PBE0 with 1/ε∞ of exact exchange, in one snapshot of PET-MAD's zero-point and 300 K vibrations. The sheet is cut from the 2H crystal, as r²SCAN+rVV10 relaxes that. Its edges are the free sheet's in HSE06, each moved as spin–orbit coupling moves r²SCAN's. The code is our DFT code, but for the crystal, the spin–orbit shifts and the glass's ε∞, which are VASP's.", "check_against_measurements": {"summary": "This method failed its check, against 20 barriers for holes by photoemission on MoS₂ and WS₂ of one or more layers. A change of insulator was 1.31 eV off (root mean square), where 0.5 was allowed and predicting no change gives 1.28. The values were 1.0 eV off, and the worst, one each of TiO₂ and ZnO, 2.5 eV. Three changes of channel on silica were 0.95 eV off, against 0.57. Six conduction edges by internal photoemission were from 0.4 eV too low to 1.4 eV too high. These figures are from before hydrogen was tethered to the anions in the melt. The channel's gap, which the barrier for electrons subtracts, is unchecked, as are the density, the permittivity and the bonds.", "properties": {}}, "caveats": ["The barriers rest on the dipoles of the film's faces, which the potential and the assumed amount of hydrogen set, and the standard errors leave that out. The potential feels no long-range field, and nothing keeps a film unpolarised. So a stack's barriers are for the film's middle, between faces whose own can differ by 2 eV. An insulator that is grown on a sheet may meet it quite differently, and its screening of the sheet's gap isn't included.", "A stack has a gap if r²SCAN gives it over 0.3 eV at its one k-point. The others are averaged in, and the mean is unsound if they are the majority.", "By our own rule, a cell is partly crystallised if its cations' strongest Bragg peak is over half a perfect crystal's. Glassy ones have 0.15 to 0.4 of it, and some lie between.", "The hybrid's gaps of these glasses can miss those of real films by about 2 eV either way. Silica's is 9.9 eV against a measured 8.9 (Afanas'ev and Stesmans, 2000).", "The quick quench leaves defects in some films, such as molecules of water, or silicon with under four anions."], "this_stack": {"electron_barrier_ev": -1.085, "hole_barrier_ev": 2.153, "r2scan_gap_at_one_k_point_ev": 1.258}, "mean_of_all_stacks": {"electron_barrier_ev": -1.091, "hole_barrier_ev": 2.159, "percent_with_a_gap": 100.0}, "partly_crystallised": false, "strongest_bragg_peak_of_the_cations": 0.271, "closest_pair_across_without_hydrogen": {"atoms": "Se–O", "angstrom": 2.89}, "hydrogens_on_no_anion": 0, "oxygens_with_two_or_more_hydrogens": 0, "quench_ps": 15.6, "structure_from_learned_potential": {"lattice_angstrom": [[11.424, 0.0, 0.0], [-5.712, 9.894, 0.0], [0.0, 0.0, 28.35]], "sites_fractional": [["W", 0.1615, 0.663, 0.054], ["Se", 0.8274, 0.3285, 0.9958], ["Se", 0.8278, 0.3299, 0.1126], ["W", 0.3278, 0.9958, 0.054], ["Se", 0.9942, 0.6619, 0.9952], ["Se", 0.9932, 0.6622, 0.1116], ["W", 0.1605, 0.1618, 0.0543], ["Se", 0.8267, 0.8292, 0.9951], ["Se", 0.8274, 0.8287, 0.1129], ["W", 0.3278, 0.496, 0.0543], ["Se", 0.9942, 0.1622, 0.9956], ["Se", 0.994, 0.1624, 0.113], ["W", 0.4947, 0.8298, 0.0541], ["Se", 0.1615, 0.4959, 0.9958], ["Se", 0.1608, 0.4965, 0.1127], ["W", 0.4939, 0.3289, 0.0541], ["Se", 0.1611, 0.9959, 0.9952], ["Se", 0.1604, 0.9946, 0.1125], ["W", 0.6605, 0.6626, 0.0541], ["Se", 0.3272, 0.329, 0.9956], ["Se", 0.3271, 0.3289, 0.113], ["W", 0.8274, 0.9954, 0.0543], ["Se", 0.494, 0.6626, 0.9954], ["Se", 0.494, 0.6629, 0.113], ["W", 0.6604, 0.1622, 0.0543], ["Se", 0.328, 0.8292, 0.9952], ["Se", 0.3273, 0.8292, 0.1126], ["W", 0.8261, 0.4954, 0.0538], ["Se", 0.4945, 0.1627, 0.9953], ["Se", 0.4938, 0.1622, 0.1129], ["W", 0.9934, 0.8292, 0.0536], ["Se", 0.66, 0.4955, 0.9952], ["Se", 0.6605, 0.4959, 0.1127], ["W", 0.9945, 0.3288, 0.0542], ["Se", 0.6615, 0.9963, 0.9954], ["Se", 0.6609, 0.9961, 0.1131], ["O", 0.1021, 0.3741, 0.5185], ["Mg", 0.067, 0.5778, 0.3738], ["In", 0.232, 0.1367, 0.8131], ["O", 0.0917, 0.0018, 0.7565], ["O", 0.7672, 0.9864, 0.7607], ["In", 0.9177, 0.9785, 0.722], ["In", 0.4319, 0.7465, 0.5428], ["In", 0.4297, 0.4754, 0.8288], ["In", 0.8748, 0.3072, 0.428], ["O", 0.0864, 0.6412, 0.8221], ["O", 0.5258, 0.8323, 0.3569], ["O", 0.257, 0.3922, 0.3964], ["In", 0.7063, 0.6131, 0.7669], ["O", 0.4365, 0.1709, 0.7981], ["O", 0.6971, 0.4263, 0.2856], ["O", 0.8521, 0.1232, 0.4604], ["O", 0.9222, 0.9796, 0.6435], ["In", 0.0575, 0.8043, 0.7995], ["O", 0.9813, 0.1987, 0.7093], ["O", 0.407, 0.1964, 0.698], ["O", 0.3037, 0.6698, 0.4709], ["O", 0.054, 0.4979, 0.441], ["O", 0.2599, 0.5074, 0.2624], ["O", 0.4269, 0.818, 0.8097], ["In", 0.7198, 0.2041, 0.6108], ["O", 0.3986, 0.967, 0.3975], ["In", 0.1826, 0.8132, 0.5957], ["In", 0.1423, 0.366, 0.33], ["O", 0.0506, 0.387, 0.7988], ["O", 0.4354, 0.1517, 0.487], ["In", 0.6288, 0.3146, 0.5181], ["In", 0.1121, 0.3301, 0.8609], ["O", 0.5752, 0.7328, 0.433], ["O", 0.2184, 0.577, 0.3432], ["O", 0.595, 0.4521, 0.8296], ["In", 0.9725, 0.1594, 0.5219], ["O", 0.714, 0.2779, 0.6774], ["O", 0.8675, 0.6401, 0.805], ["O", 0.932, 0.5429, 0.717], ["Mg", 0.8664, 0.4351, 0.3052], ["O", 0.9711, 0.8091, 0.5694], ["In", 0.8648, 0.7559, 0.6464], ["In", 0.2755, 0.39, 0.5652], ["In", 0.4288, 0.3976, 0.3745], ["O", 0.6593, 0.5089, 0.5284], ["In", 0.9498, 0.8503, 0.4982], ["O", 0.8309, 0.9633, 0.3477], ["O", 0.432, 0.3628, 0.5952], ["In", 0.3882, 0.175, 0.6208], ["O", 0.5487, 0.6459, 0.7846], ["O", 0.9076, 0.6447, 0.4799], ["In", 0.7058, 0.905, 0.4814], ["O", 0.2734, 0.2928, 0.3106], ["O", 0.1327, 0.6594, 0.1966], ["In", 0.2042, 0.9338, 0.4108], ["In", 0.2196, 0.0007, 0.6996], ["O", 0.2984, 0.328, 0.7772], ["O", 0.4631, 0.2383, 0.3722], ["In", 0.1212, 0.6843, 0.4879], ["O", 0.0701, 0.7427, 0.3902], ["In", 0.217, 0.4611, 0.4564], ["In", 0.9193, 0.4784, 0.7882], ["In", 0.737, 0.9314, 0.6044], ["O", 0.3788, 0.0695, 0.2906], ["Mg", 0.8771, 0.9131, 0.2845], ["O", 0.9611, 0.3333, 0.2936], ["In", 0.2516, 0.6304, 0.8055], ["O", 0.0463, 0.1313, 0.8385], ["O", 0.2996, 0.8205, 0.5389], ["O", 0.6452, 0.1306, 0.3246], ["O", 0.2898, 0.4021, 0.6865], ["Mg", 0.5185, 0.1642, 0.424], ["Mg", 0.4127, 0.3621, 0.7175], ["O", 0.5407, 0.9366, 0.4861], ["In", 0.454, 0.95, 0.3225], ["In", 0.0079, 0.4241, 0.5722], ["In", 0.972, 0.0615, 0.4081], ["In", 0.5741, 0.2396, 0.7404], ["O", 0.2191, 0.5766, 0.7326], ["O", 0.6152, 0.4465, 0.7218], ["O", 0.8083, 0.3759, 0.5609], ["O", 0.2528, 0.0255, 0.5698], ["O", 0.7035, 0.0454, 0.6586], ["In", 0.1237, 0.6801, 0.6994], ["O", 0.8087, 0.69, 0.3536], ["In", 0.2136, 0.0928, 0.3105], ["O", 0.1317, 0.1772, 0.5665], ["O", 0.8955, 0.1968, 0.5894], ["In", 0.0607, 0.2096, 0.64], ["O", 0.8426, 0.8635, 0.4399], ["In", 0.7715, 0.1543, 0.7249], ["O", 0.4867, 0.7618, 0.6929], ["O", 0.9729, 0.2345, 0.3781], ["In", 0.415, 0.6568, 0.3144], ["In", 0.4855, 0.9233, 0.662], ["In", 0.3846, 0.9687, 0.7951], ["O", 0.2921, 0.5223, 0.8551], ["O", 0.3463, 0.978, 0.6462], ["O", 0.8562, 0.0545, 0.2548], ["O", 0.3748, 0.7904, 0.2756], ["O", 0.0482, 0.9196, 0.2893], ["O", 0.9891, 0.3349, 0.9108], ["O", 0.5283, 0.5721, 0.3318], ["O", 0.5461, 0.1725, 0.5756], ["O", 0.5378, 0.0251, 0.7369], ["Mg", 0.0774, 0.9968, 0.5985], ["O", 0.7401, 0.7393, 0.2589], ["O", 0.3565, 0.4221, 0.4954], ["O", 0.8414, 0.9538, 0.5389], ["Mg", 0.7669, 0.4665, 0.6794], ["O", 0.598, 0.72, 0.5276], ["O", 0.0744, 0.0842, 0.476], ["In", 0.5534, 0.247, 0.3081], ["In", 0.8294, 0.1361, 0.319], ["O", 0.8627, 0.4427, 0.3761], ["O", 0.1441, 0.0559, 0.3813], ["O", 0.184, 0.1195, 0.6513], ["O", 0.6942, 0.2793, 0.4539], ["O", 0.0141, 0.6186, 0.3028], ["Mg", 0.8571, 0.583, 0.5553], ["In", 0.4468, 0.8163, 0.4254], ["In", 0.2483, 0.1163, 0.5074], ["O", 0.7572, 0.2861, 0.7753], ["O", 0.2153, 0.9547, 0.8369], ["O", 0.0723, 0.8175, 0.6579], ["In", 0.5672, 0.8284, 0.7592], ["O", 0.2911, 0.2858, 0.8723], ["O", 0.1539, 0.893, 0.4806], ["O", 0.0493, 0.618, 0.5578], ["O", 0.217, 0.8488, 0.7458], ["Mg", 0.6873, 0.5871, 0.3006], ["O", 0.6802, 0.7401, 0.6277], ["O", 0.5479, 0.9197, 0.587], ["O", 0.8297, 0.7691, 0.7194], ["In", 0.5892, 0.5661, 0.59], ["O", 0.4005, 0.5894, 0.5906], ["Mg", 0.9946, 0.7636, 0.3294], ["Mg", 0.7053, 0.7814, 0.3791], ["O", 0.2443, 0.7055, 0.6421], ["O", 0.7724, 0.5579, 0.6212], ["In", 0.1513, 0.3649, 0.7414], ["In", 0.3273, 0.5858, 0.6607], ["In", 0.1737, 0.6392, 0.2648], ["O", 0.6048, 0.4889, 0.4221], ["In", 0.5554, 0.5697, 0.4777], ["In", 0.8158, 0.5763, 0.4125], ["O", 0.1402, 0.4123, 0.619], ["Mg", 0.4521, 0.0079, 0.5336], ["H", 0.9045, 0.1269, 0.2329], ["H", 0.2763, 0.4704, 0.2343], ["H", 0.7184, 0.7371, 0.2262], ["H", 0.1214, 0.7373, 0.196], ["H", 0.9643, 0.0925, 0.8201], ["H", 0.3135, 0.2695, 0.9035], ["H", 0.5609, 0.3554, 0.8266], ["H", 0.9932, 0.4208, 0.9077]]}, "structure_after_r2scan": {"lattice_angstrom": [[11.424, 0.0, 0.0], [-5.712, 9.894, 0.0], [0.0, 0.0, 28.35]], "sites_fractional": [["W", 0.0792, 0.6943, 0.0686], ["Se", 0.7461, 0.36, 0.0098], ["Se", 0.7461, 0.3606, 0.1278], ["W", 0.246, 0.027, 0.0684], ["Se", 0.912, 0.6935, 0.0095], ["Se", 0.9122, 0.6938, 0.1271], ["W", 0.0784, 0.1932, 0.0688], ["Se", 0.7449, 0.8604, 0.01], ["Se", 0.7456, 0.8592, 0.1279], ["W", 0.2458, 0.5263, 0.0684], ["Se", 0.911, 0.1919, 0.0101], ["Se", 0.9123, 0.1932, 0.1282], ["W", 0.4124, 0.8607, 0.0685], ["Se", 0.0786, 0.5267, 0.0101], ["Se", 0.0796, 0.527, 0.1271], ["W", 0.4122, 0.3602, 0.0689], ["Se", 0.0787, 0.0271, 0.0097], ["Se", 0.0788, 0.026, 0.1276], ["W", 0.5786, 0.6933, 0.0688], ["Se", 0.2453, 0.3592, 0.0097], ["Se", 0.2454, 0.3604, 0.1277], ["W", 0.7452, 0.0265, 0.0694], ["Se", 0.4125, 0.6936, 0.0097], ["Se", 0.4113, 0.6934, 0.1276], ["W", 0.5794, 0.1938, 0.0688], ["Se", 0.2459, 0.8605, 0.0094], ["Se", 0.2461, 0.8608, 0.1271], ["W", 0.7456, 0.5268, 0.0686], ["Se", 0.4128, 0.1942, 0.0098], ["Se", 0.4122, 0.1932, 0.1277], ["W", 0.9118, 0.8599, 0.0685], ["Se", 0.5786, 0.5267, 0.0099], ["Se", 0.5792, 0.5268, 0.1278], ["W", 0.9121, 0.3591, 0.0688], ["Se", 0.5798, 0.0273, 0.01], ["Se", 0.5781, 0.0267, 0.128], ["O", 0.1211, 0.3751, 0.5149], ["Mg", 0.1031, 0.5639, 0.3709], ["In", 0.2546, 0.1356, 0.8078], ["O", 0.1132, 0.0001, 0.7513], ["O", 0.7853, 0.9843, 0.7591], ["In", 0.9337, 0.974, 0.7199], ["In", 0.468, 0.7676, 0.541], ["In", 0.4537, 0.4719, 0.8244], ["In", 0.901, 0.2953, 0.4226], ["O", 0.1082, 0.6422, 0.8143], ["O", 0.5276, 0.808, 0.352], ["O", 0.2715, 0.3077, 0.4192], ["In", 0.7248, 0.6074, 0.761], ["O", 0.4576, 0.1703, 0.7929], ["O", 0.7191, 0.4112, 0.2815], ["O", 0.8759, 0.1187, 0.4563], ["O", 0.9503, 0.9838, 0.6428], ["In", 0.0771, 0.8046, 0.7939], ["O", 0.9999, 0.1965, 0.7092], ["O", 0.4227, 0.1892, 0.6918], ["O", 0.3291, 0.6599, 0.4668], ["O", 0.0741, 0.4866, 0.438], ["O", 0.2453, 0.4961, 0.256], ["O", 0.4497, 0.8196, 0.8077], ["In", 0.7105, 0.1747, 0.6034], ["O", 0.4419, 0.9713, 0.3943], ["In", 0.189, 0.7896, 0.595], ["In", 0.1352, 0.3403, 0.3151], ["O", 0.0628, 0.3795, 0.8007], ["O", 0.4525, 0.1583, 0.4702], ["In", 0.6424, 0.3016, 0.5104], ["In", 0.1376, 0.3279, 0.8615], ["O", 0.6111, 0.7268, 0.4278], ["O", 0.2471, 0.5154, 0.357], ["O", 0.6179, 0.4465, 0.8235], ["In", 0.9905, 0.1572, 0.5196], ["O", 0.719, 0.2687, 0.6684], ["O", 0.8881, 0.6373, 0.799], ["O", 0.9482, 0.5234, 0.7121], ["Mg", 0.8887, 0.4214, 0.3008], ["O", 0.0232, 0.8241, 0.5668], ["In", 0.8942, 0.7619, 0.6413], ["In", 0.2903, 0.4035, 0.5678], ["In", 0.4235, 0.3702, 0.3692], ["O", 0.6718, 0.4961, 0.5235], ["In", 0.9988, 0.8556, 0.4942], ["O", 0.8587, 0.9467, 0.3449], ["O", 0.4504, 0.3797, 0.6018], ["In", 0.4063, 0.1797, 0.612], ["O", 0.5717, 0.6449, 0.7815], ["O", 0.9278, 0.6354, 0.4753], ["In", 0.7369, 0.8933, 0.4802], ["O", 0.2663, 0.2657, 0.31], ["O", 0.0766, 0.6934, 0.2045], ["In", 0.2483, 0.9337, 0.4102], ["In", 0.239, 0.9932, 0.6927], ["O", 0.3213, 0.3279, 0.7723], ["O", 0.4793, 0.2264, 0.3592], ["In", 0.1422, 0.668, 0.4844], ["O", 0.1424, 0.7455, 0.3828], ["In", 0.2377, 0.4522, 0.4507], ["In", 0.9362, 0.4726, 0.785], ["In", 0.7722, 0.9425, 0.6039], ["O", 0.3921, 0.0483, 0.2827], ["Mg", 0.9013, 0.8908, 0.2814], ["O", 0.9539, 0.298, 0.2844], ["In", 0.2761, 0.6317, 0.8053], ["O", 0.0724, 0.1324, 0.8352], ["O", 0.3172, 0.817, 0.5391], ["O", 0.6564, 0.1087, 0.3188], ["O", 0.2878, 0.3841, 0.6825], ["Mg", 0.5511, 0.1731, 0.4121], ["Mg", 0.4275, 0.3562, 0.7086], ["O", 0.5696, 0.9216, 0.483], ["In", 0.4634, 0.9315, 0.3198], ["In", 0.0093, 0.4046, 0.5697], ["In", 0.009, 0.0637, 0.4064], ["In", 0.5899, 0.2356, 0.7332], ["O", 0.242, 0.5713, 0.7326], ["O", 0.6317, 0.4434, 0.7147], ["O", 0.8143, 0.3627, 0.5544], ["O", 0.2859, 0.0875, 0.5484], ["O", 0.7207, 0.0382, 0.6593], ["In", 0.1409, 0.6703, 0.7002], ["O", 0.8309, 0.6595, 0.3556], ["In", 0.2299, 0.0701, 0.3084], ["O", 0.1385, 0.1985, 0.5711], ["O", 0.8912, 0.1805, 0.5828], ["In", 0.0956, 0.2158, 0.6431], ["O", 0.8809, 0.8647, 0.4384], ["In", 0.7888, 0.1509, 0.721], ["O", 0.5074, 0.7559, 0.6904], ["O", 0.9924, 0.2199, 0.3712], ["In", 0.4171, 0.6309, 0.3126], ["In", 0.4955, 0.9138, 0.6587], ["In", 0.405, 0.9679, 0.791], ["O", 0.3165, 0.5188, 0.8515], ["O", 0.3608, 0.976, 0.6337], ["O", 0.8766, 0.0283, 0.2519], ["O", 0.3797, 0.7673, 0.2732], ["O", 0.0697, 0.89, 0.2877], ["O", 0.0491, 0.3395, 0.921], ["O", 0.5233, 0.5332, 0.3232], ["O", 0.5474, 0.16, 0.5644], ["O", 0.5495, 0.0183, 0.7317], ["Mg", 0.1118, 0.0186, 0.5849], ["O", 0.7629, 0.7149, 0.2596], ["O", 0.3803, 0.4184, 0.5004], ["O", 0.8749, 0.9483, 0.537], ["Mg", 0.7854, 0.461, 0.6719], ["O", 0.6171, 0.7103, 0.5246], ["O", 0.0988, 0.08, 0.4758], ["In", 0.5705, 0.2269, 0.2962], ["In", 0.8357, 0.1047, 0.3148], ["O", 0.8923, 0.4287, 0.371], ["O", 0.1653, 0.0343, 0.3789], ["O", 0.2073, 0.109, 0.6434], ["O", 0.7268, 0.3005, 0.4442], ["O", 0.0537, 0.596, 0.3037], ["Mg", 0.8686, 0.5648, 0.5484], ["In", 0.4775, 0.8088, 0.4225], ["In", 0.3031, 0.2075, 0.4861], ["O", 0.7721, 0.2823, 0.7693], ["O", 0.2347, 0.9526, 0.8322], ["O", 0.0886, 0.7996, 0.6585], ["In", 0.5868, 0.826, 0.7564], ["O", 0.318, 0.2837, 0.8677], ["O", 0.1918, 0.8763, 0.4777], ["O", 0.0628, 0.6035, 0.5541], ["O", 0.2406, 0.8491, 0.7414], ["Mg", 0.6998, 0.5637, 0.3023], ["O", 0.7108, 0.746, 0.6225], ["O", 0.5844, 0.9296, 0.5871], ["O", 0.8498, 0.7657, 0.7149], ["In", 0.6116, 0.5715, 0.5855], ["O", 0.42, 0.6023, 0.5895], ["Mg", 0.0227, 0.7396, 0.3318], ["Mg", 0.7599, 0.7756, 0.382], ["O", 0.2732, 0.7117, 0.6443], ["O", 0.7992, 0.5631, 0.6146], ["In", 0.1658, 0.3602, 0.7434], ["In", 0.3441, 0.5809, 0.6605], ["In", 0.1866, 0.6513, 0.249], ["O", 0.6022, 0.4608, 0.4184], ["In", 0.5754, 0.5623, 0.4737], ["In", 0.8116, 0.5239, 0.414], ["O", 0.1454, 0.4163, 0.6196], ["Mg", 0.3905, 0.0083, 0.5214], ["H", 0.9035, 0.091, 0.2261], ["H", 0.2649, 0.4607, 0.228], ["H", 0.7361, 0.7052, 0.2271], ["H", 0.0538, 0.7522, 0.2224], ["H", 0.9872, 0.0909, 0.8185], ["H", 0.3424, 0.2606, 0.8974], ["H", 0.5815, 0.3491, 0.8202], ["H", 0.0674, 0.4313, 0.9238]]}, "definitions": "The barrier for holes is the channel's valence edge less the insulator's, and that for electrons is the insulator's conduction edge less the channel's. By our own rule, the glass's valence edge passes over one filled level for every 20 anions, which in oxides usually puts it 0.2 to 0.7 eV under the highest, and with nitrogen can put it further. Its conduction edge passes over up to as many empty levels that are spread over fewer than ten atoms.", "run_times": ["r²SCAN and HSE06 on the channel in our DFT code, 2 runs (3 to 12 atoms): 24 to 45 s each on 16 vCPUs (AMD EPYC, Intel Xeon).", "melt, quench and vibrations of the glass with PET-MAD, 6 runs (120 atoms): 2,416 to 3,695 s each on 4 vCPUs (AMD EPYC).", "r²SCAN relaxation of the glass in our DFT code, 6 runs (120 atoms): 203 to 522 s each on 16 vCPUs (AMD EPYC).", "levels of the glass in our DFT code, once with HSE06 and twice with dielectric-dependent PBE0, 6 runs (120 atoms): 329 to 524 s each on 16 vCPUs (AMD EPYC).", "melt and quench of the film with PET-MAD, 16 runs (156 atoms): 2,394 to 3,899 s each on 4 vCPUs (AMD EPYC).", "relaxation of the sheet on the film with PET-MAD and D3, 16 runs (192 atoms): 492 to 819 s each on 4 vCPUs (AMD EPYC).", "r²SCAN+rVV10 relaxation of the stack in our DFT code, 16 runs (192 atoms): 117 to 301 s each on 16 vCPUs (AMD EPYC, Intel Xeon)."]}